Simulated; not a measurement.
{"formula": "Fe3Co4Ge", "space_group": "P4/mmm", "property": "Bader charges", "method": {"name": "r²SCAN, with Bader's analysis of the density", "program": "our DFT code", "known_error": "In our tests on over 100 crystals, our DFT code's and VASP's mean charges of an element differed by 0.01 e in the median, and by about 0.3 e at most, in perchlorates, where our DFT code's match a calculation with all the electrons."}, "notes": ["Sites are numbered by element in the order of the structure's list, and are given only where an element's atoms differ by 0.05 e or more.", "A Bader charge is not an oxidation state: in a salt it's usually smaller, and in an alloy it also counts how the atoms share the space.", "Our own script averages the atoms' charges, and gives any maximum of the density on a bond between two like atoms of a non-metal or metalloid to those atoms.", "Electrons between the atoms, as in an electride, count as an atom's unless the density has a maximum there.", "The remaining notes are on the crystal's structure and ground state.", "r²SCAN puts the magnetic metals Cr, Fe and Co too low in energy beside many of their compounds, so one that has been made can seem unstable, most of all where that element is among its competing phases.", "r²SCAN can give a metal moments that are too large, or that the real one lacks, and can choose the wrong order."], "structure": {"cell": {"a": 4.029, "c": 5.691}, "sites": [["Fe", "1a", 0, 0, 0], ["Fe", "1b", 0, 0, 0.5], ["Fe", "1c", 0.5, 0.5, 0], ["Co", "4i", 0, 0.5, 0.2458], ["Ge", "1d", 0.5, 0.5, 0.5]], "relaxed_in": "r²SCAN", "starting_structure": "a calculated one from the Alexandria database"}, "values": {"mean_charges_e": {"Fe": 0.34, "Co": -0.21, "Ge": -0.17}, "charges_of_unlike_sites_e": {"Fe1": 0.31, "Fe2": 0.37, "Fe3": 0.35}, "mean_basin_volumes_Å3": {"Fe": 10.7, "Co": 11.6, "Ge": 13.7}}, "ground_state": {"method": "r²SCAN", "program": "our DFT code", "energy_above_hull_meV_per_atom": 6, "magnetic_order": "ferromagnetic"}, "run_times": {"this_property": ["Our DFT code, r²SCAN single point with Bader charges (8 atoms, 864 k-points, spin-polarised): 80 s on 4 vCPUs (AMD EPYC)."]}}